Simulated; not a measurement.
{"formula": "ThSc3Ru4", "space_group": "R-3m", "property": "Mössbauer parameters", "of": {"nucleus": "99Ru"}, "method": {"name": "r²SCAN", "program": "dft", "known_error": "In our tests its isomer shifts missed 11 measured ones by 0.06 mm/s on average, of a range of 1.9."}, "notes": ["The parameters are for atoms at rest. Velocities are for the γ ray of 89.4 keV. The coupling is eQVzz, for the excited level's tabulated quadrupole moment Q of +231 mb (Stone, IAEA, INDC(NDS)-0833, 2021). A site's number counts its element's sites in the structure's order.", "The isomer shift is against Ru metal, from the density at the nucleus by a straight line that is fitted to the measured shifts of 11 sites. Four of those are complex ions, which we calculated in salts of our own choice. We haven't compared this nucleus's calculated couplings with measured ones.", "Spin–orbit coupling is left out, which can move the gradients at and beside Th. In our tests it moved some heavy elements' by next to nothing, and Bi's in Bi₂Se₃ by over half."], "structure": {"cell": {"a": 4.633, "c": 22.715}, "sites": [["Th", "3a", 0, 0, 0], ["Sc", "3b", 0, 0, 0.5], ["Sc", "6c", 0, 0, 0.243], ["Ru", "6c", 0, 0, 0.125], ["Ru", "6c", 0, 0, 0.3758]], "relaxed_in": "r²SCAN", "starting_structure": "a calculated one from the Alexandria database"}, "values": {"sites": {"Ru1": {"isomer_shift_mm_per_s": -0.18, "quadrupole_coupling_mm_per_s": 0.45, "Vzz_1e21_V_per_m2": 5.84, "asymmetry": 0, "Vzz_axis": "along c (along its bonds to Sc and Th)"}, "Ru2": {"isomer_shift_mm_per_s": -0.22, "quadrupole_coupling_mm_per_s": -0.32, "Vzz_1e21_V_per_m2": -4.12, "asymmetry": 0, "Vzz_axis": "along c (towards a neighbouring Sc)"}}, "mean_isomer_shift_mm_per_s": -0.2}, "ground_state": {"method": "r²SCAN", "program": "dft", "energy_above_hull_meV_per_atom": 0, "magnetic_order": "none"}, "notes_on_the_results": {"notes": ["By Löwdin's projections, Ru1's d orbitals hold 7.54 electrons, and dxy + dx²−y² − (dxz + dyz)/2 − dz² is +0.05, with z along the axis of Vzz; Ru2's d orbitals hold 7.51 electrons, and dxy + dx²−y² − (dxz + dyz)/2 − dz² is −0.02, with z along the axis of Vzz. These counts move charge from anions to cations, so they compare only between sites with like neighbours, and to about 0.03 electron. A positive imbalance makes Vzz more positive, but uneven p orbitals, which aren't counted, often outweigh it."]}, "run_times": {"this_property": ["r²SCAN single point with electric field gradients (8 atoms, 2,916 k-points): 16 s on 16 vCPUs (Intel Xeon).", "r²SCAN single point with electric field gradients (8 atoms, 1,372 k-points): 33 s on 4 vCPUs (Intel Xeon).", "r²SCAN single point (8 atoms, 784 k-points): 29 s on 4 vCPUs (Intel Xeon).", "Together these used 8.4 vCPU-minutes."]}}